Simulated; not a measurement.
{"formula": "BaCuTe2O7", "space_group": "Ama2", "property": "lattice thermal conductivity", "of": {"temperature_K": 300}, "method": {"name": "the phonons' Boltzmann equation with three-phonon, four-phonon and isotope scattering but none by spins, and wave-like tunnelling between branches, on forces from r²SCAN", "program": "The DFT code, phono3py 4.13 and FourPhonon 1.3, with our own scripts for the force constants", "known_error": "In our test of r²SCAN near 300 K on 44 crystals that are bonded in three dimensions, it lay typically 13% above single crystals' measured values and 50% above polycrystals', and one in ten was off by a factor of 2. None of those was a metal or a magnet, or held hydrogen."}, "notes": ["The conductivity is a mean over directions, for the perfect lattice as it is at 0 K, whether or not that survives to this temperature.", "The force constants were fitted to the forces in 36 randomly displaced supercells, with Born charges found by perturbation theory with PBEsol+U, on the crystal as relaxed in that, with a U of 7 eV on Cu.", "The strongest bonds set the cubic forces' share, which says little of a loosely held atom.", "The carriers' medians are weighted by the heat that each mode carries, and that of the free path needn't be the product of the other two. These medians follow whichever modes still carry the heat, so more scattering can raise them.", "The carriers' speed along a direction is only its part that way, and the figures that name no direction are of the mean.", "Branches are counted from the lowest at each wavevector.", "The phonons' mesh has 378 wavevectors, and a listed mode's share of the heat is that of all its equivalent wavevectors together. The modes nearest Γ also stand for the longer waves that the mesh misses, so their shares, and those of the lowest frequencies, depend on the mesh.", "Tunnelling between branches is in the conductivity, and is left out of the shares of the heat and of the medians.", "The grains' walls are taken to scatter every phonon. The values by axis within one grain have the bulk crystal's tunnelling.", "An element's sites are numbered in the order in which the structure lists them.", "The heat capacity and the diffusivity too are the vibrations' alone.", "Wavevectors q are in the reciprocal axes of the conventional cell. After ≡ comes the shortest equivalent one.", "The values leave out spin–orbit coupling.", "The remaining notes are on the crystal's structure and ground state.", "r²SCAN can choose the wrong magnetic order, or give one to a crystal that really has none."], "caution": "The crystal's structure or ground state is in some doubt; see the notes after the results.", "values": {"conductivity_W_per_m_K": 4.4, "conductivity_by_axis_W_per_m_K": {"a": 6.5, "b": 1.8, "c": 4.8}, "isotopically_pure_conductivity_W_per_m_K": 4.4, "conductivity_in_100_nm_grains_W_per_m_K": 3.1, "conductivity_by_axis_within_one_100_nm_grain_W_per_m_K": {"a": 4.9, "b": 1.1, "c": 3.2}, "frequency_below_which_heat_is_carried_in_100_nm_grains_cm-1": {"50%": 65, "90%": 266}, "percent_of_heat_by_the_lowest_three_branches_in_100_nm_grains": 54, "lattice_thermal_diffusivity_mm2_per_s": 1.9, "isochoric_heat_capacity_MJ_per_m3_K": 2.29, "heat_carriers": {"median_free_path_nm": 35, "median_speed_km_per_s": 2.7, "median_lifetime_ps": 13, "percent_of_heat_capacity_that_carries_half_the_heat": 0.75}, "heat_carriers_along_the_best_direction": {"median_speed_km_per_s": 2.2, "median_lifetime_ps": 9.7, "percent_of_heat_capacity_that_carries_half_the_heat": 1.0}, "heat_carriers_along_the_worst_direction": {"median_speed_km_per_s": 1.8, "median_lifetime_ps": 26, "percent_of_heat_capacity_that_carries_half_the_heat": 0.12}, "frequency_below_which_heat_is_carried_cm-1": {"50%": 54, "90%": 202}, "percent_of_heat_by_frequency_cm-1": {"0 to 50": 46, "50 to 100": 30, "100 to 150": 9, "150 to 200": 5, "200 to 250": 3, "250 to 300": 1, "300 to 350": 1, "over 350": 5}, "percent_of_heat_by_branch": {"1": 19, "2": 24, "3": 24, "4": 4, "5": 2, "6": 1, "7 to 66": 26}, "modes_that_carry_the_most_heat": [{"branch": 3, "at": "q = (0, 0, 1/7)", "equivalent_wavevectors": 2, "frequency_cm-1": 42, "speed_km_per_s": 6.1, "lifetime_ps": 34, "percent_of_heat": 3.9}, {"branch": 3, "at": "q = (1/9, 1/3, 1/7)", "equivalent_wavevectors": 8, "frequency_cm-1": 59, "speed_km_per_s": 5.0, "lifetime_ps": 14, "percent_of_heat": 3.4}, {"branch": 3, "at": "q = (0, 1/3, 1/7)", "equivalent_wavevectors": 4, "frequency_cm-1": 47, "speed_km_per_s": 5.5, "lifetime_ps": 18, "percent_of_heat": 3.0}, {"branch": 3, "at": "q = (0, 1/3, 0)", "equivalent_wavevectors": 2, "frequency_cm-1": 29, "speed_km_per_s": 3.9, "lifetime_ps": 55, "percent_of_heat": 3.0}, {"branch": 3, "at": "q = (1/9, 0, 1/7)", "equivalent_wavevectors": 4, "frequency_cm-1": 55, "speed_km_per_s": 5.4, "lifetime_ps": 18, "percent_of_heat": 2.9}, {"branch": 3, "at": "q = (1/9, 0, 0)", "equivalent_wavevectors": 2, "frequency_cm-1": 42, "speed_km_per_s": 5.8, "lifetime_ps": 26, "percent_of_heat": 2.8}, {"branch": 2, "at": "q = (1/9, 1/3, 1/7)", "equivalent_wavevectors": 8, "frequency_cm-1": 40, "speed_km_per_s": 3.4, "lifetime_ps": 21, "percent_of_heat": 2.4}, {"branch": 3, "at": "q = (1/9, 1/3, 0)", "equivalent_wavevectors": 4, "frequency_cm-1": 48, "speed_km_per_s": 5.2, "lifetime_ps": 16, "percent_of_heat": 2.4}], "heat_capacity_weighted_anharmonic_linewidth_percent_of_frequency": 2.0, "cubic_forces_at_classical_thermal_displacements_percent_of_harmonic": 15, "four_phonon_percent_of_heat_carrying_phonons_scattering": 8, "tunnelling_percent_of_conductivity": 8}, "structure": {"cell": {"a": 5.492, "b": 15.6, "c": 7.226}, "sites": [["Ba", "4b", 0.25, 0.2094, 0], ["Cu", "4b", 0.25, 0.1317, 0.4908], ["Te", "4b", 0.25, 0.4224, 0.7407], ["Te", "4b", 0.25, 0.4289, 0.2448], ["O", "4a", 0, 0, 0.1331], ["O", "4b", 0.25, 0.3665, 0.4991], ["O", "4b", 0.25, 0.4811, 0.9738], ["O", "8c", 0.0023, 0.3435, 0.8109], ["O", "8c", 0.0073, 0.1449, 0.6879]], "relaxed_in": "r²SCAN", "starting_structure": "a measured one from the Crystallography Open Database"}, "ground_state": {"method": "r²SCAN", "program": "dft", "energy_above_hull_meV_per_atom": 0, "magnetic_order": "antiferromagnetic"}, "notes_on_the_results": {"notes": ["The forces are those of the antiferromagnetic state that was calculated, at 0 K. Its spins then have less symmetry than the crystal, so the fit averages the force constants over their domains, and misses the harmonic forces by 0.3%. Heat that the spins carry is left out, and so is their scattering of phonons. That scattering would lower the lattice's part, above all where the spins are disordered. In our test at 300 K, MnF₂, MnO and MnTe, and NiO and Fe₂O₃ with a U, came out at 0.7 to 1.4 times their measured conductivities, but Cr₂O₃ at 3.4 times.", "The conductivity would be 9% higher without four-phonon scattering, and 1% lower in the relaxation-time approximation.", "Our own correction for the longest sound waves, which phono3py's mesh samples poorly, gives 14% of the conductivity.", "Tunnelling isn't calculated again for the mean values without four-phonon scattering, with one isotope of each element and in grains, but is held at 0.35 W/(m K).", "By the fitted force constants, the lowest optical mode at Γ is 61 cm⁻¹, moving the atoms mostly along c, with 61% of its kinetic energy on Te (42% on Te2 and 19% on Te1), 16% on Ba, 13% on O and 10% on Cu; and the lowest mode of the waves that double the cell, at the zone-boundary point q = (0, 0, 1) ≡ (0, 1, 0), is 31 cm⁻¹, moving the atoms mostly along a, with 53% of its kinetic energy on Te (31% on Te1 and 22% on Te2) and 34% on O (16% on O1). Under 40 cm⁻¹ the fit can be off by tens of cm⁻¹, and can hide a weak instability.", "A separate calculation of its harmonic spectrum, by frozen waves, found no imaginary mode at its own wavevectors.", "The remaining notes are on the crystal's structure and ground state.", "Without a U, the gap in r²SCAN of a compound with moments on an open d shell can be several times too narrow."]}, "run_times": {"this_property": ["Drawing of randomly displaced supercells: 4 s on 4 vCPUs (AMD EPYC).", "r²SCAN single point, 40 runs (spin-polarised): from 46 s (132 atoms, 4 k-points) to 5.5 min (220 atoms, 2×2×2 k-mesh) on 16 vCPUs (AMD EPYC), summing to 83 min.", "PBEsol+U single point, 3 runs (44 atoms, spin-polarised): from 18 s (24 k-points) to 36 s (72 k-points) on 16 vCPUs (AMD EPYC), summing to 85 s.", "PBEsol+U search for the lowest filling of the orbitals (44 atoms, 6 k-points, spin-polarised, light settings): 83 s on 4 vCPUs (AMD EPYC).", "PBEsol+U relaxation (44 atoms, 24 k-points, spin-polarised, 7 steps): 59 s on 16 vCPUs (AMD EPYC).", "PBEsol+U single point with band energies, 2 runs (44 atoms, 72 k-points, spin-polarised): 79 s (bands at 44 k-points) and 81 s (bands at 34 k-points) on 16 vCPUs (AMD EPYC).", "PBEsol+U DFPT permittivity and Born charges with their ground state (44 atoms, 24 k-points, 128-point k-mesh for the field's response in a reduced basis, spin-polarised): 28 min on 32 vCPUs (Intel Xeon).", "phono3py and FourPhonon, phonon Boltzmann transport with three-phonon scattering and randomly sampled four-phonon processes, after a fit of force constants to given forces (22 atoms, 378 three-phonon q-points): 6.0 min on 16 vCPUs (AMD EPYC).", "Together these used 40 vCPU-hours."]}}